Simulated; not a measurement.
{"formula": "Y6BiSb3Se2", "space_group": "C2/m", "property": "relaxed structure and formation energy", "method": {"name": "r²SCAN+rVV10", "program": "dft"}, "notes": ["A learned potential took the relaxation's first steps, and DFT finished it. No distortion of lower symmetry was looked for, except any that an order of spins or orbitals brings, so the crystal may be unstable against one.", "The values with spin–orbit coupling rest on a further run, with no atom moved. All the others leave it out.", "The hull is built from a list of measured and predicted phases of these elements, in the same method. Most of those were relaxed by a learned potential and then loosely by DFT, which in a few left the potential's cell as it was.", "In our tests the cohesive energies of 22 transition metals missed by 0.4 eV per atom on average, and a compound carries its elements' errors in proportion.", "Without spin–orbit coupling, which lowers free atoms of Tl, Pb, Bi and Po, the cohesive energy is too high.", "The states at the Fermi level are averaged over about 0.1 eV.", "A label such as Y1 counts that element's sites, in the structure's order.", "The formation energy is relative to hcp Y (ferromagnetic in r²SCAN+rVV10, unlike the real metal; the moments lower that metal by about 40 meV per Y atom), rhombohedral Bi, rhombohedral Sb and trigonal Se.", "Our list of phases has no other structure of this formula, so none was compared."], "structure": {"cell": {"a": 18.656, "b": 4.291, "c": 8.577, "beta": 103.11}, "sites": [["Y", "4i", 0.1687, 0, 0.5797], ["Y", "4i", 0.1699, 0, 0.09], ["Y", "4i", 0.4963, 0, 0.7435], ["Bi", "2a", 0, 0, 0], ["Sb", "2c", 0, 0, 0.5], ["Sb", "4i", 0.3351, 0, 0.1685], ["Se", "4i", 0.331, 0, 0.6634]], "relaxed_in": "r²SCAN+rVV10", "before_relaxation": {"source": "a calculated one from the Alexandria database", "space_group": "C2/m", "cell": {"a": 18.756, "b": 4.322, "c": 8.622, "beta": 103.13}, "sites": [["Y", "4i", 0.1689, 0, 0.5795], ["Y", "4i", 0.1705, 0, 0.0902], ["Y", "4i", 0.4954, 0, 0.7425], ["Bi", "2a", 0, 0, 0], ["Sb", "2c", 0, 0, 0.5], ["Sb", "4i", 0.3358, 0, 0.169], ["Se", "4i", 0.3309, 0, 0.6637]]}}, "values": {"formation_energy_eV_per_atom": -1.573, "energy_above_hull_meV_per_atom": 13, "cohesive_energy_eV_per_atom": 5.11, "band_gap_eV": 0.0, "states_at_fermi_level_per_eV_per_atom": 0.3, "unenhanced_sommerfeld_coefficient_mJ_per_K2_per_mol_of_atoms": 0.71, "density_g_per_cm3": 6.28, "volume_Å3_per_atom": 27.87, "magnetic_order": "none", "formation_energy_with_spin_orbit_eV_per_atom": -1.57, "band_gap_with_spin_orbit_eV": 0.0, "states_at_fermi_level_with_spin_orbit_per_eV_per_atom": 0.31, "dimensions_of_bonding": 3, "is_polar": false, "nearest_neighbours_Å": {"Y–Se": 2.95, "Y–Sb": 3.0, "Y–Bi": 3.06}, "neighbours": {"Y1": "3 Se (1 at 2.95 and 2 at 2.99 Å) and 3 Sb (2 at 3.06 and 1 at 3.07 Å)", "Y2": "3 Sb (1 at 3.00 and 2 at 3.07 Å), 2 Se at 3.02 Å and 1 Bi at 3.09 Å", "Y3": "1 Se at 3.00 Å, 3 Sb (2 at 3.01 and 1 at 3.06 Å) and 2 Bi at 3.06 Å", "Bi": "6 Y (4 at 3.06 and 2 at 3.09 Å) [octahedron]", "Sb1": "6 Y (4 at 3.01 and 2 at 3.07 Å) [octahedron]", "Sb2": "6 Y (1 at 3.00, 3 at 3.06 and 2 at 3.07 Å) [octahedron]", "Se": "6 Y at 2.95 to 3.02 Å [SeY₆ octahedron]"}, "lowest_mixture_of_other_formulas": [{"formula": "Y3Sb2Se", "space_group": "Immm", "share_of_atoms": 0.75, "formation_energy_eV_per_atom": -1.634, "structure_is_from": "OQMD"}, {"formula": "YBi", "space_group": "Fm-3m", "share_of_atoms": 0.167, "formation_energy_eV_per_atom": -1.141, "structure_is_from": "the Materials Project"}, {"formula": "YSe", "space_group": "Fm-3m", "share_of_atoms": 0.083, "formation_energy_eV_per_atom": -2.041, "structure_is_from": "the Materials Project"}], "energy_above_that_mixture_meV_per_atom": 13}, "notes_on_the_results": {"notes": ["Through its 3 Se, Y1 shares edges with 3 Y, and corners with 9 Y (Y–Se–Y 90 to 179°). Through its 2 Se, Y2 shares an edge with 1 Y, and corners with 8 Y (Y–Se–Y 90 to 179°). Through its 1 Se, Y3 shares corners with 5 Y (Y–Se–Y 90 to 179°). That count leaves out Bi and Sb.", "No lower state came from starting with parallel spins."], "on_the_method": {"known_error": "On compounds with a large volume per atom in our tests, it missed measured formation enthalpies by 0.06 eV per atom and volumes by 1.7% on average. Its competing phases and elements may have used any of our builds. Put on one zero, their energies agreed within 0.13 meV per atom in nine of ten, but about one magnetic run in fifty ended in another state."}}, "run_times": {"relaxation_and_ground_state": ["The learned potential PET-MAD, first guess at the structure, which DFT may not use (12 atoms): 13 s on 4 vCPUs (AMD EPYC).", "r²SCAN+rVV10 single point (12 atoms, 36 k-points, spin-polarised): 19 s on 4 vCPUs (AMD EPYC).", "r²SCAN+rVV10 single point, 4 runs (12 atoms): from 4 s (96 k-points, light settings) to 16 s (288 k-points) on 16 vCPUs (AMD EPYC), summing to 42 s.", "r²SCAN+rVV10 relaxation (12 atoms, 135 k-points, 4 steps): 17 s on 16 vCPUs (AMD EPYC).", "r²SCAN+rVV10 single point with band energies (12 atoms, 162 k-points, bands at 204 k-points): 17 s on 16 vCPUs (AMD EPYC).", "r²SCAN+rVV10 single point with density of states (12 atoms, 64 k-points, 512-point k-mesh for the density of states): 15 s on 16 vCPUs (AMD EPYC).", "r²SCAN+rVV10+SOC single point with density of states (12 atoms, 64 k-points, 512-point k-mesh for the density of states): 55 s on 16 vCPUs (AMD EPYC).", "Together these used 41 vCPU-minutes."]}}